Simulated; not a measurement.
{"material": "amorphous Al₅₇Sr₄₃ oxide", "family": "amorphous high-κ oxides", "design": {"base": "Al", "second": "Sr", "second_percent": 43, "third": null, "third_percent": 0, "fourth": null, "fourth_percent": 0, "nitrogen": 0}, "nominal_atomic_percent": {"Al": 24.95, "O": 56.24, "Sr": 18.82}, "method": "One cell of this glass, which learned potentials quenched from the melt and DFT then relaxed. One cell's values scatter about the glass's. Springs kept the hot anions from pairing. So fast a quench leaves more disorder than a real glass has, and the composition may really crystallise or unmix. VASP then calculated the cells in r²SCAN+rVV10 at one k-point, without spin. A learned potential proposes how the ions follow a strain or a field, and directions in which it slides are pinned. That can leave one cell's modulus a fifth too high. The moduli are Voigt's averages, an upper bound. Neighbours are counted within 1.32 times the cation's usual distance to its three nearest anions, and their means are over the cations. The mean bond length averages each kind of bond's median. The formation energy is from the elements' crystals and molecules, with no correction. The electrons' responses are plain r²SCAN's. The spectrum is of independent electrons on a finer mesh, with the empty bands raised by HSE06's shift. Tauc's line is fitted where α is 30,000 to 200,000 per cm, and no gap is given where it ends well below the cells' lowest transitions. The index is at 633 nm, from ε∞ in a finite field, with that spectrum's dispersion.", "check_against_measurements": {"summary": "Against measurements on dense films and bulk glasses of oxides and oxynitrides, this method's mean error, and its root-mean-square error in a change, were: density 1% low and 5% (45 cases); Young's modulus 18% low and 21% (29 cases); index 1% high and 3% (34 cases); dielectric constant κ 3% low and 37% (76 cases); Tauc gap 13% low and 23% (31 cases, and 1 with no value). Over amorphous materials of all sorts, they were 1% high and 2% for 50 bond lengths, and 1% high and 13% for 53 coordination numbers. No formation energy or thermal conductivity was compared.", "properties": {"density": {"bar": "met", "least_change_taken_as_resolved": "12%"}, "Young's modulus": {"bar": "missed, with an error in a change of 21% (23% among films), against a bar of 11% and 64% for predicting no change", "least_change_taken_as_resolved": "26%"}, "refractive index": {"bar": "missed, with an error in a change of 4.1% among films, against a bar of 3.5% and 19% for predicting no change", "least_change_taken_as_resolved": "7%"}, "dielectric constant κ": {"bar": "missed, with an error in a change of 37% (45% among films), against a bar of 15% and 90% for predicting no change", "least_change_taken_as_resolved": "57%"}, "Tauc gap": {"bar": "missed, with an error in a change of 23%, against a bar of 9% and 39% for predicting no change", "least_change_taken_as_resolved": "26%"}, "mean bond length": {"bar": "missed, with an error in a change of 2.7% among films, against a bar of 2% and 22% for predicting no change", "least_change_taken_as_resolved": "4%"}, "mean coordination number": {"bar": "missed, with an error in a change of 13% (15% among films), against a bar of 10% and 69% for predicting no change", "least_change_taken_as_resolved": "17%"}}}, "atoms_in_the_cell": {"Al": 24, "O": 55, "Sr": 19}, "density_g_per_cm3": 3.748, "youngs_modulus_gpa": 81.267, "mean_coordination": 5.233, "mean_bond_length_angstrom": 2.25, "formation_energy_ev_per_atom": -3.253, "bulk_modulus_gpa": 68.413, "shear_modulus_gpa": 31.208, "failures": [], "structure_from_the_learned_potential": {"cubic_cell_side_angstrom": 11.231, "positions_angstrom": {"Al": [[0.426, 9.678, 5.18], [11.216, 2.933, 1.728], [0.598, 0.85, 7.085], [2.462, 2.875, 8.665], [8.707, 3.812, 10.697], [10.861, 8.033, 0.007], [5.926, 9.369, 0.222], [3.899, 7.01, 6.926], [9.897, 8.618, 3.12], [6.373, 1.207, 5.835], [5.483, 4.514, 2.908], [9.274, 7.659, 5.897], [7.986, 4.121, 5.024], [2.841, 8.257, 4.561], [8.012, 0.591, 10.61], [3.276, 10.464, 1.878], [1.64, 1.044, 11.102], [5.168, 1.361, 3.136], [2.946, 5.357, 8.985], [10.571, 10.969, 9.506], [9.33, 6.121, 8.789], [7.698, 10.553, 2.074], [7.016, 6.356, 7.182], [2.723, 5.195, 4.614]], "O": [[2.344, 6.735, 3.809], [4.339, 9.484, 0.912], [7.693, 4.946, 0.258], [7.346, 4.755, 6.539], [5.244, 5.782, 1.743], [9.435, 4.381, 9.161], [2.092, 10.715, 0.549], [7.703, 6.649, 8.756], [5.545, 2.855, 2.235], [1.35, 4.158, 4.765], [3.219, 5.426, 10.719], [10.214, 9.152, 6.052], [9.956, 3.457, 0.645], [4.861, 1.393, 4.902], [10.619, 9.6, 10.567], [3.944, 3.873, 8.556], [10.36, 6.939, 9.917], [1.299, 7.568, 0.144], [0.84, 0.155, 5.434], [7.061, 4.729, 3.641], [5.346, 6.354, 7.601], [10.009, 6.561, 7.145], [4.399, 10.455, 8.44], [7.604, 2.338, 5.138], [3.18, 9.424, 3.318], [5.652, 8.203, 10.222], [7.537, 7.756, 6.233], [10.488, 1.908, 2.976], [6.046, 1.879, 7.417], [0.202, 9.362, 3.484], [6.984, 9.024, 1.594], [6.959, 10.813, 5.985], [8.615, 0.358, 0.999], [6.519, 10.87, 10.651], [8.852, 10.023, 3.273], [7.726, 2.329, 10.368], [10.434, 1.848, 6.892], [0.446, 10.688, 8.151], [0.049, 1.024, 10.433], [2.781, 2.008, 10.187], [4.034, 4.306, 3.883], [3.659, 0.844, 2.452], [1.359, 1.893, 1.38], [6.563, 0.323, 2.928], [1.761, 8.795, 5.853], [8.861, 0.085, 9.159], [2.818, 7.067, 8.371], [9.652, 4.357, 4.793], [2.097, 1.772, 7.356], [4.279, 8.219, 5.658], [9.328, 7.327, 4.152], [3.187, 5.595, 6.22], [1.455, 4.351, 8.732], [0.994, 4.393, 1.84], [9.981, 7.825, 1.547]], "Sr": [[5.809, 5.844, 10.231], [8.368, 2.44, 7.923], [0.528, 5.165, 10.833], [4.971, 3.883, 6.394], [10.935, 10.978, 1.538], [3.508, 10.852, 6.391], [11.159, 4.186, 6.684], [3.199, 9.047, 9.987], [9.414, 0.658, 4.931], [1.807, 1.96, 3.962], [3.28, 3.512, 1.085], [5.071, 1.281, 9.471], [6.764, 9.503, 8.315], [0.469, 8.206, 8.002], [7.684, 6.58, 1.917], [8.059, 2.613, 2.194], [11.128, 5.684, 3.505], [3.227, 7.137, 1.504], [6.382, 9.125, 4.489]]}}, "structure_relaxed_by_dft": {"cubic_cell_side_angstrom": 11.225, "positions_angstrom": {"Al": [[0.43, 9.67, 5.184], [11.211, 2.943, 1.729], [0.614, 0.848, 7.093], [2.465, 2.882, 8.676], [8.706, 3.813, 10.687], [10.851, 8.047, 11.222], [5.91, 9.358, 0.216], [3.893, 7.012, 6.921], [9.893, 8.611, 3.117], [6.375, 1.206, 5.833], [5.484, 4.496, 2.909], [9.263, 7.661, 5.898], [7.991, 4.113, 5.021], [2.848, 8.246, 4.552], [8.004, 0.585, 10.595], [3.266, 10.459, 1.882], [1.64, 1.049, 11.1], [5.157, 1.352, 3.135], [2.947, 5.365, 8.985], [10.569, 10.974, 9.497], [9.324, 6.122, 8.783], [7.689, 10.542, 2.063], [7.006, 6.349, 7.177], [2.73, 5.188, 4.614]], "O": [[2.361, 6.722, 3.797], [4.327, 9.487, 0.907], [7.688, 4.943, 0.258], [7.334, 4.749, 6.53], [5.237, 5.766, 1.748], [9.439, 4.385, 9.158], [2.077, 10.713, 0.558], [7.694, 6.643, 8.75], [5.537, 2.842, 2.233], [1.356, 4.153, 4.764], [3.208, 5.431, 10.723], [10.21, 9.149, 6.052], [9.949, 3.469, 0.65], [4.863, 1.381, 4.903], [10.591, 9.622, 10.581], [3.948, 3.88, 8.572], [10.349, 6.954, 9.902], [1.302, 7.595, 0.103], [0.863, 0.146, 5.449], [7.075, 4.694, 3.622], [5.338, 6.352, 7.6], [10.001, 6.562, 7.141], [4.392, 10.429, 8.413], [7.609, 2.334, 5.138], [3.184, 9.427, 3.325], [5.617, 8.188, 10.216], [7.526, 7.752, 6.231], [10.477, 1.909, 2.975], [6.047, 1.88, 7.414], [0.195, 9.373, 3.485], [6.976, 9.013, 1.581], [6.981, 10.816, 5.99], [8.604, 0.359, 0.993], [6.514, 10.849, 10.627], [8.841, 10.013, 3.263], [7.73, 2.328, 10.367], [10.443, 1.845, 6.892], [0.465, 10.674, 8.155], [0.058, 1.041, 10.41], [2.791, 2.009, 10.194], [4.05, 4.29, 3.905], [3.64, 0.846, 2.46], [1.354, 1.901, 1.377], [6.552, 0.312, 2.923], [1.757, 8.764, 5.845], [8.863, 0.096, 9.143], [2.816, 7.07, 8.368], [9.657, 4.357, 4.803], [2.11, 1.776, 7.363], [4.282, 8.217, 5.653], [9.325, 7.326, 4.155], [3.178, 5.597, 6.222], [1.454, 4.354, 8.739], [0.999, 4.403, 1.841], [9.99, 7.813, 1.546]], "Sr": [[5.802, 5.84, 10.236], [8.371, 2.43, 7.921], [0.524, 5.184, 10.832], [4.965, 3.875, 6.404], [10.921, 10.989, 1.547], [3.495, 10.843, 6.361], [11.165, 4.187, 6.687], [3.181, 9.05, 9.98], [9.41, 0.646, 4.937], [1.787, 1.955, 3.962], [3.285, 3.516, 1.081], [5.06, 1.26, 9.446], [6.734, 9.467, 8.298], [0.481, 8.19, 8.002], [7.678, 6.572, 1.92], [8.048, 2.606, 2.176], [11.129, 5.683, 3.51], [3.221, 7.127, 1.483], [6.386, 9.145, 4.488]]}}, "run_times": ["melt and quench on the learned potential PET-MAD-S 1.6 (with VASP's single points, to correct its pressure), 6 runs (96 to 103 atoms): 6,381 to 8,165 s each on 4 vCPUs (AMD EPYC).", "r²SCAN+rVV10 relaxation in VASP, 6 runs (96 to 103 atoms): 229 to 1,007 s each on 16 vCPUs (AMD EPYC, Intel Xeon).", "r²SCAN response to a field in VASP, 4 runs (96 to 103 atoms): 702 to 1,500 s each on 16 vCPUs (AMD EPYC, Intel Xeon).", "r²SCAN+rVV10 force constants in VASP, 4 runs (96 to 103 atoms): 421 to 642 s each on 16 vCPUs (AMD EPYC, Intel Xeon).", "r²SCAN+rVV10 elastic constants in VASP, 5 runs (96 to 103 atoms): 750 to 1,150 s each on 16 vCPUs (AMD EPYC, Intel Xeon).", "HSE06 levels in VASP, 4 runs (96 to 103 atoms): 157 to 298 s each on 16 vCPUs (AMD EPYC, Intel Xeon).", "r²SCAN optical spectrum in VASP, 4 runs (96 to 103 atoms): 396 to 681 s each on 16 vCPUs (AMD EPYC, Intel Xeon).", "r²SCAN+rVV10 elastic constants in VASP, with no result: 767 s on 16 vCPUs (AMD EPYC)."]}